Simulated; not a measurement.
{"formula": "Sr2CaTeO6", "space_group": "P2_1/c", "property": "infrared spectrum", "method": {"name": "r²SCAN, from the harmonic vibrations at Γ and the Born charges", "program": "dft", "known_error": "In our tests of r²SCAN on 200 measured infrared and Raman lines of 41 crystals, half of the frequencies were within 1.6% and nine in ten within 7%, soft ones worst, but no intensity was compared with a measurement."}, "notes": ["By symmetry, the optical modes are 12Ag + 12Bg, seen in Raman spectra alone; and 17Au + 16Bu, seen in infrared spectra alone.", "The lines are at their harmonic, transverse frequencies. Stability away from Γ wasn't calculated. Intensities are areas, averaged over directions and for a mole of the formula as it's written. A relative one has the largest as 100, and is null where symmetry forbids the line. Brackets give the direction of the field that is absorbed. Only the main shares of the kinetic energy are given. A line with no motion named may still stretch bonds.", "The values leave out spin–orbit coupling.", "The remaining notes are on the crystal's structure and ground state.", "The gap in r²SCAN is typically 20 to 30% too narrow, by our tests."], "caution": "Some of these results are doubtful; see the notes after them.", "values": {"infrared_active_lines": 33, "strongest_line_cm-1": 636, "its_intensity_km_per_mol": 759, "total_intensity_km_per_mol": 6481, "highest_polar_longitudinal_frequency_cm-1": 735, "lines": [{"frequency_cm-1": 91, "symmetry": "Au (∥ b)", "relative_intensity": 0, "raman_active": false, "kinetic_energy": "Sr 68%, Te 17%"}, {"frequency_cm-1": 98, "symmetry": "Ag", "relative_intensity": null, "raman_active": true, "kinetic_energy": "Sr 79%, O 21%"}, {"frequency_cm-1": 108, "symmetry": "Bg", "relative_intensity": null, "raman_active": true, "kinetic_energy": "Sr 82%, O 18%"}, {"frequency_cm-1": 110, "symmetry": "Bu (⊥ b)", "relative_intensity": 5, "raman_active": false, "kinetic_energy": "Sr 67%, Te 21%"}, {"frequency_cm-1": 112, "symmetry": "Ag", "relative_intensity": null, "raman_active": true, "kinetic_energy": "Sr 54%, O 46%"}, {"frequency_cm-1": 114, "symmetry": "Au (∥ b)", "relative_intensity": 4, "raman_active": false, "kinetic_energy": "Sr 81%"}, {"frequency_cm-1": 121, "symmetry": "Bu (⊥ b)", "relative_intensity": 10, "raman_active": false, "kinetic_energy": "Sr 30%, O 29%, Te 28%"}, {"frequency_cm-1": 125, "symmetry": "Ag", "relative_intensity": null, "raman_active": true, "kinetic_energy": "Sr 87%"}, {"frequency_cm-1": 135, "symmetry": "Bg", "relative_intensity": null, "raman_active": true, "kinetic_energy": "Sr 78%, O 22%"}, {"frequency_cm-1": 136, "symmetry": "Au (∥ b)", "relative_intensity": 0, "raman_active": false, "kinetic_energy": "Te 31%, Sr 31%, O 22%"}, {"frequency_cm-1": 141, "symmetry": "Bg", "relative_intensity": null, "raman_active": true, "kinetic_energy": "O 78%, Sr 22%", "motion": "turns TeO₆ groups"}, {"frequency_cm-1": 144, "symmetry": "Bu (⊥ b)", "relative_intensity": 29, "raman_active": false, "kinetic_energy": "Sr 48%, Te 29%, O 17%"}, {"frequency_cm-1": 149, "symmetry": "Bg", "relative_intensity": null, "raman_active": true, "kinetic_energy": "Sr 58%, O 42%"}, {"frequency_cm-1": 150, "symmetry": "Au (∥ b)", "relative_intensity": 29, "raman_active": false, "kinetic_energy": "Sr 48%, Te 29%, O 20%"}, {"frequency_cm-1": 156, "symmetry": "Bu (⊥ b)", "relative_intensity": 33, "raman_active": false, "kinetic_energy": "Sr 57%, Te 19%, O 19%"}, {"frequency_cm-1": 158, "symmetry": "Bg", "relative_intensity": null, "raman_active": true, "kinetic_energy": "O 62%, Sr 38%", "motion": "turns TeO₆ groups"}, {"frequency_cm-1": 166, "symmetry": "Au (∥ b)", "relative_intensity": 4, "raman_active": false, "kinetic_energy": "Te 56%, O 18%, Sr 16%", "motion": "shifts TeO₆ groups"}, {"frequency_cm-1": 169, "symmetry": "Ag", "relative_intensity": null, "raman_active": true, "kinetic_energy": "Sr 61%, O 39%"}, {"frequency_cm-1": 189, "symmetry": "Ag", "relative_intensity": null, "raman_active": true, "kinetic_energy": "O 87%", "motion": "turns TeO₆ groups"}, {"frequency_cm-1": 231, "symmetry": "Ag", "relative_intensity": null, "raman_active": true, "kinetic_energy": "O 94%", "motion": "turns TeO₆ groups"}, {"frequency_cm-1": 237, "symmetry": "Au (∥ b)", "relative_intensity": 12, "raman_active": false, "kinetic_energy": "Ca 72%, O 24%"}, {"frequency_cm-1": 238, "symmetry": "Bg", "relative_intensity": null, "raman_active": true, "kinetic_energy": "O 80%, Sr 20%", "motion": "turns TeO₆ groups"}, {"frequency_cm-1": 251, "symmetry": "Bu (⊥ b)", "relative_intensity": 7, "raman_active": false, "kinetic_energy": "Ca 62%, O 30%"}, {"frequency_cm-1": 258, "symmetry": "Au (∥ b)", "relative_intensity": 5, "raman_active": false, "kinetic_energy": "O 63%, Ca 34%", "motion": "bends TeO₆ groups"}, {"frequency_cm-1": 262, "symmetry": "Bu (⊥ b)", "relative_intensity": 44, "raman_active": false, "kinetic_energy": "Ca 62%, O 35%"}, {"frequency_cm-1": 269, "symmetry": "Bu (⊥ b)", "relative_intensity": 46, "raman_active": false, "kinetic_energy": "Ca 73%, O 22%"}, {"frequency_cm-1": 270, "symmetry": "Au (∥ b)", "relative_intensity": 19, "raman_active": false, "kinetic_energy": "O 49%, Ca 48%"}, {"frequency_cm-1": 279, "symmetry": "Au (∥ b)", "relative_intensity": 0, "raman_active": false, "kinetic_energy": "O 54%, Ca 37%"}, {"frequency_cm-1": 286, "symmetry": "Au (∥ b)", "relative_intensity": 12, "raman_active": false, "kinetic_energy": "O 57%, Ca 34%"}, {"frequency_cm-1": 295, "symmetry": "Bu (⊥ b)", "relative_intensity": 5, "raman_active": false, "kinetic_energy": "O 79%", "motion": "bends TeO₆ groups"}, {"frequency_cm-1": 301, "symmetry": "Bu (⊥ b)", "relative_intensity": 5, "raman_active": false, "kinetic_energy": "O 77%, Ca 16%", "motion": "bends TeO₆ groups"}, {"frequency_cm-1": 325, "symmetry": "Au (∥ b)", "relative_intensity": 7, "raman_active": false, "kinetic_energy": "O 87%", "motion": "bends TeO₆ groups"}, {"frequency_cm-1": 339, "symmetry": "Bu (⊥ b)", "relative_intensity": 0, "raman_active": false, "kinetic_energy": "O 82%", "motion": "bends TeO₆ groups"}, {"frequency_cm-1": 379, "symmetry": "Au (∥ b)", "relative_intensity": 79, "raman_active": false, "kinetic_energy": "O 54%, Te 40%", "motion": "bends TeO₆ groups"}, {"frequency_cm-1": 381, "symmetry": "Ag", "relative_intensity": null, "raman_active": true, "kinetic_energy": "O 100%", "motion": "bends TeO₆ groups"}, {"frequency_cm-1": 387, "symmetry": "Bu (⊥ b)", "relative_intensity": 79, "raman_active": false, "kinetic_energy": "O 57%, Te 35%", "motion": "bends TeO₆ groups"}, {"frequency_cm-1": 396, "symmetry": "Bu (⊥ b)", "relative_intensity": 96, "raman_active": false, "kinetic_energy": "O 61%, Te 33%", "motion": "bends TeO₆ groups"}, {"frequency_cm-1": 403, "symmetry": "Bg", "relative_intensity": null, "raman_active": true, "kinetic_energy": "O 99%", "motion": "bends TeO₆ groups"}, {"frequency_cm-1": 415, "symmetry": "Bu (⊥ b)", "relative_intensity": 4, "raman_active": false, "kinetic_energy": "O 64%, Te 26%", "motion": "bends TeO₆ groups"}, {"frequency_cm-1": 419, "symmetry": "Bg", "relative_intensity": null, "raman_active": true, "kinetic_energy": "O 100%", "motion": "bends TeO₆ groups"}, {"frequency_cm-1": 424, "symmetry": "Au (∥ b)", "relative_intensity": 1, "raman_active": false, "kinetic_energy": "O 64%, Te 26%", "motion": "bends TeO₆ groups"}, {"frequency_cm-1": 425, "symmetry": "Ag", "relative_intensity": null, "raman_active": true, "kinetic_energy": "O 100%", "motion": "bends TeO₆ groups"}, {"frequency_cm-1": 428, "symmetry": "Ag", "relative_intensity": null, "raman_active": true, "kinetic_energy": "O 100%", "motion": "bends TeO₆ groups"}, {"frequency_cm-1": 451, "symmetry": "Bg", "relative_intensity": null, "raman_active": true, "kinetic_energy": "O 100%", "motion": "bends TeO₆ groups"}, {"frequency_cm-1": 481, "symmetry": "Au (∥ b)", "relative_intensity": 1, "raman_active": false, "kinetic_energy": "O 77%", "motion": "bends TeO₆ groups"}, {"frequency_cm-1": 591, "symmetry": "Ag", "relative_intensity": null, "raman_active": true, "kinetic_energy": "O 100%", "motion": "stretches Te–O antisymmetrically"}, {"frequency_cm-1": 598, "symmetry": "Ag", "relative_intensity": null, "raman_active": true, "kinetic_energy": "O 100%", "motion": "stretches Te–O antisymmetrically"}, {"frequency_cm-1": 598, "symmetry": "Bg", "relative_intensity": null, "raman_active": true, "kinetic_energy": "O 100%", "motion": "stretches Te–O antisymmetrically"}, {"frequency_cm-1": 634, "symmetry": "Bu (⊥ b)", "relative_intensity": 21, "raman_active": false, "kinetic_energy": "O 91%", "motion": "stretches Te–O antisymmetrically"}, {"frequency_cm-1": 636, "symmetry": "Au (∥ b)", "relative_intensity": 100, "raman_active": false, "kinetic_energy": "O 91%", "motion": "stretches Te–O antisymmetrically"}, {"frequency_cm-1": 644, "symmetry": "Bu (⊥ b)", "relative_intensity": 100, "raman_active": false, "kinetic_energy": "O 91%", "motion": "stretches Te–O antisymmetrically"}, {"frequency_cm-1": 645, "symmetry": "Au (∥ b)", "relative_intensity": 8, "raman_active": false, "kinetic_energy": "O 90%", "motion": "stretches Te–O antisymmetrically"}, {"frequency_cm-1": 649, "symmetry": "Bu (⊥ b)", "relative_intensity": 84, "raman_active": false, "kinetic_energy": "O 91%", "motion": "stretches Te–O antisymmetrically"}, {"frequency_cm-1": 653, "symmetry": "Au (∥ b)", "relative_intensity": 1, "raman_active": false, "kinetic_energy": "O 88%", "motion": "stretches Te–O antisymmetrically"}, {"frequency_cm-1": 690, "symmetry": "Bg", "relative_intensity": null, "raman_active": true, "kinetic_energy": "O 99%", "motion": "stretches Te–O antisymmetrically"}, {"frequency_cm-1": 726, "symmetry": "Bg", "relative_intensity": null, "raman_active": true, "kinetic_energy": "O 100%", "motion": "stretches Te–O symmetrically"}, {"frequency_cm-1": 732, "symmetry": "Ag", "relative_intensity": null, "raman_active": true, "kinetic_energy": "O 100%", "motion": "stretches Te–O symmetrically"}]}, "structure": {"cell": {"a": 5.795, "b": 5.858, "c": 10.037, "beta": 125.04}, "sites": [["Sr", "4e", 0.258, 0.0362, 0.7499], ["Ca", "2a", 0, 0, 0], ["Te", "2d", 0.5, 0, 0.5], ["O", "4e", 0.1958, 0.0226, 0.2723], ["O", "4e", 0.273, 0.6927, 0.0379], ["O", "4e", 0.3551, 0.2342, 0.0435]], "relaxed_in": "r²SCAN", "starting_structure": "a measured one from the Crystallography Open Database"}, "ground_state": {"method": "r²SCAN", "program": "dft", "energy_above_hull_meV_per_atom": 0, "magnetic_order": "none"}, "notes_on_the_results": {"notes": ["The second strongest line, at 644 cm⁻¹, is 100% as strong as the strongest, so a small error could make them change places.", "The Born charges, as means over directions and each element's atoms, are 2.47 for Sr, 2.67 for Ca, 4.87 for Te and −2.08 for O."]}, "run_times": {"this_property": ["r²SCAN DFPT Γ-point phonons, permittivity and Born charges with their ground state (20 atoms, 36 k-points, further k-points of its own for the field's response): 39 s on 16 vCPUs (AMD EPYC)."]}}